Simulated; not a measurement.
{"step": "cyclo[C(CF3)CHC(CF3)OSiO]* → SiOC(CF3)(CHC(CF3)(O))*", "face": "Cu(111)", "about": "Part of a network of reactions for the thermal atomic layer deposition of Cu on itself. The slab was cut from the crystal at rev-vdW-DF2's lattice (a = 3.608 Å), and is 6.2 Å thick, with its lowest 50% of atoms held. In rev-vdW-DF2's tests of this slab with Cl, CO and an adatom, a finer k-mesh than the energies' moved an energy of adsorption by up to 0.02 eV (1.4%), a wider cell (where the site was the same) by 0.03 eV (2.2%), and more held layers by 0.04 eV (3.0%), where the percentages are of those energies' mean size.", "method": "Plane-wave PAW DFT in our DFT code. rev-vdW-DF2 made the structures and vibrations, from starts that learned potentials proposed, and r²SCAN+rVV10, optB88-vdW and RPBE are single points on those structures. optB88-vdW is close kin to rev-vdW-DF2, so their agreement shows little, and RPBE has no dispersion, so it binds large fragments too weakly. A star marks what is adsorbed. Each fragment is alone in its cell on a clean face, where a film that grows is crowded and rough. Energies are electronic, with no zero-point energy unless they say so. The slab is Cu100, with its lowest 50 atoms held, in a cell of 1.41 nm² by 25 Å, with a dipole correction. Its k-mesh is 2×2 shifted for structures and 3×3 shifted for energies, which are extrapolated from a Gaussian smearing of 0.2 eV. Each energy had a search for lower electronic states. rev-vdW-DF2's also tested for a magnet, and the other methods have spin only where it found one. Wavenumbers are with the slab held still, so by the reduced mass the stretch of a bond to one of its atoms is too low, by up to about half where that atom is much the lighter. Reactants and products are each at their lowest found, and apart, from runs that aren't among those timed here. Atoms count as bonded within 1.22 times the sum of their covalent radii plus 0.1 Å, and hollows of different stacking aren't told apart.", "search": "The learned potential PET-MAD began 18 scans and 40 guesses with the bonds half made, and refined the lowest, which it also tried at 24 other places. Another learned potential climbed from 32 copies of the lowest tops. DFT tried 3 of the lowest paths, and a lower one may exist. Moves between sites and conformers are taken to be faster than the step. One calculator jumped between all these structures, which is the likely cause of any warning on its trajectory's energy.", "known_errors": ["Against 15 barriers of small molecules on Ru, Rh, Ir and NiAl, derived from measurements (three are those of functionals that match molecular beams, one of them RPBE), the mean absolute error was 0.41 eV (46% of the mean size) in rev-vdW-DF2, 0.50 (55%) in r²SCAN+rVV10, 0.35 (39%) in optB88-vdW and 0.16 (18%) in RPBE. On average rev-vdW-DF2 put the 7 from the gas 0.56 eV (77%) too low, the 5 splittings on the surface 0.29 eV (31%) too low and the 3 recombinations 0.28 eV (22%) too high. In rev-vdW-DF2, 29 differences between them of over 0.2 eV (0.87 on average) were 58% off, and 86% had the right sign. So rev-vdW-DF2 missed our pass mark (0.2 eV and 25%, with differences under 50% off and 85% right in sign). RPBE met it. Trends between faces are barely tested. No measured case had a halogen, a precursor or a large ligand, or was on Mo or a silicide.", "A random 162 steps were searched again on PET-MAD alone, about three times as hard and from another seed. In rev-vdW-DF2 its top was over 0.1 eV lower (about 14% of a typical barrier) in 24, and that much higher in 11. Only 10 of the lower ones were converged saddles that lead to the products, and those were at most 0.5 eV lower.", "As a test of the program alone, VASP made r²SCAN+rVV10 single points on the same structures for 1099 steps of smaller fragments without spin. Its barriers differed from our DFT code's by a mean 0.004 eV (0.6% of their mean size), and by at most 0.03."], "outcome": "On the lowest proposed path DFT couldn't converge this step's saddle, so the barrier is only an estimate, which may be too high or too low. The top is no stationary point: DFT relaxed it with its reacting coordinates held where PET-MAD's path was highest, and with springs on any other bond within the adsorbate that was about to part. Its distances from the slab were held too, as a first relaxation slid away from that point or was otherwise unsound. ", "reaction_energy_eV": {"rev-vdW-DF2": 0.92, "r²SCAN+rVV10": 0.73, "optB88-vdW": 0.93, "RPBE": 1.82, "range": "1.09 eV, 99% of their mean size (0.20 eV without RPBE)", "signs": "agree"}, "in_rev-vdW-DF2": {"apart": {"cyclo[C(CF3)CHC(CF3)OSiO]*": "Si to 3 Cu", "SiOC(CF3)(CHC(CF3)(O))*": "O to 2 Cu; C to 1 Cu; Si to 4 Cu"}, "at_the_top": {"bonds_to_the_slab_Å": {"O13–Cu(s)": [2.03], "Si14–Cu(s)": [2.19, 2.21, 2.4, 2.75]}, "own_bonds_Å": {"F1–C2": 1.36, "C2–F3": 1.35, "C2–F4": 1.35, "C2–C5": 1.52, "C5–C6": 1.37, "C6–C8": 1.42, "C8–C9": 1.54, "C9–F10": 1.35, "C9–F11": 1.34, "C9–F12": 1.37, "C8–O13": 1.26, "C5–O15": 1.32, "Si14–O15": 1.66}, "bader_charge_e": -0.07, "bader_charges_e": {"F1": -0.61, "C2": 1.77, "F3": -0.63, "F4": -0.61, "C5": 0.65, "C6": 0.01, "C8": 0.85, "C9": 1.73, "F10": -0.64, "F11": -0.63, "F12": -0.64, "O13": -1.12, "Si14": 1.06, "O15": -1.37}, "work_function_eV": {"clean": 5.04, "with_it": 4.87}, "d_band_centre_of_the_bonded_atoms_when_clean_eV": -2.45, "largest_move_of_a_slab_atom_Å": 0.27, "wavenumbers_cm-1": "9 20 28 34 51 54 63 87 102 106 122 159 223 229 251 264 305 314 334 391 424 479 501 533 547 628 655 694 702 711 796 830 927 1020 1050 1074 1106 1134 1151 1205 1246 1371 1452 1546 3147"}}, "notes": ["In rev-vdW-DF2, optB88-vdW, RPBE the top lies below the reactants or the products, so the barrier is only the rise to the higher of those."], "run_times": ["a search for a fragment's poses with the learned potential PET-MAD (115 atoms): 1,247 s on 16 vCPUs (Intel Xeon).", "a search for a step's saddles with the learned potential PET-MAD (115 atoms): 2,195 s on 16 vCPUs (Intel Xeon).", "rev-vdW-DF2 search for a saddle and its ends in our DFT code, with the learned potential PET-MAD choosing the steps, 3 runs (115 atoms): 518 to 4,479 s each on 16 vCPUs (AMD EPYC, Intel Xeon).", "rev-vdW-DF2 relaxation of a slab in our DFT code (100 atoms): 52 s on 16 vCPUs (AMD EPYC).", "rev-vdW-DF2 single point on a slab in our DFT code, with a search for lower electronic states, 3 runs (100 to 115 atoms): 39 to 911 s each on 16 vCPUs (AMD EPYC, Intel Xeon).", "r²SCAN+rVV10 single point on a slab in our DFT code, with a search for lower electronic states, 2 runs (100 to 115 atoms): 264 to 402 s each on 16 vCPUs (AMD EPYC).", "optB88-vdW single point on a slab in our DFT code, with a search for lower electronic states, 2 runs (100 to 115 atoms): 190 to 194 s each on 16 vCPUs (Intel Xeon).", "RPBE single point on a slab in our DFT code, with a search for lower electronic states, 2 runs (100 to 115 atoms): 118 to 369 s each on 16 vCPUs (Intel Xeon).", "searches for saddles and their ends with a learned potential, and not DFT (115 atoms): 19 s on one shared H100.", "rev-vdW-DF2 relaxation of a held top in our DFT code, with the learned potential PET-MAD choosing the steps, 2 runs (115 atoms): 146 to 195 s each on 16 vCPUs (AMD EPYC, Intel Xeon).", "rev-vdW-DF2 force constants of an adsorbate by finite differences in our DFT code, 3 runs (115 atoms): 1,059 to 2,146 s each on 16 vCPUs (AMD EPYC, Intel Xeon)."]}